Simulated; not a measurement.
{"material": "amorphous SiO₂/largely crystalline HfO₂ with an oxide layer of 50% Bi and 50% Zr", "family": "dipole layers between amorphous silica and largely crystalline hafnia", "design": {"dopant": "Bi", "codopant": "Zr", "share": 50}, "added_cations_1e14_per_cm2": {"Bi": 3.63, "Zr": 3.63}, "method": "Learned potentials made this structure. NEP89 quenched the two films, and PET-MAD relaxed them, and then, with every mass set to 25 u, melted the middle of the stack at 5000 K, held it at 3200 K for 4.5 ps, cooled it to 1400 K in 9 ps and then to 100 K, and relaxed it. r²SCAN at 500 eV (PAW, Γ point, dipole correction) then relaxed it for up to 12 steps, towards 0.12 eV/Å. Atoms tagged 0 stayed where the potentials put them, and those tagged 2 moved as one body. The undoped stacks' and crystalline oxides' values were calculated beforehand in the DFT code, with the same PAW files. A threshold shift is the vacuum step of a blank, which is the same stack with a layer of HfO₂, less this stack's.", "check_against_measurements": "This method missed its check: for six elements, differences between mean shifts were 0.32 V off, where 0.25 was allowed and predicting no change gives 0.44. That supports a large change's direction, and not its size. The other quantities are unchecked. No measured shift was compared for Bi. No measured shift was compared for Zr.", "limits": "There is no silicon channel, gate metal or fixed charge, and the layer was put at the interface by hand. The potentials have no explicit long-range electrostatics. PET-MAD's energies favour large dipoles more than r²SCAN's do, so it probably exaggerates differences between layers. The slab's free faces can set its gap. The melt's height is fixed by an assumed volume for each oxide, which the added thickness mostly repeats.", "note": "This is one small glass. Its step scatters from glass to glass by 0.6 to 1.2 V, depending on the layer, so only the mean of many is a prediction. A state's shares are as the DFT code divides it among the atoms, and another division would give other shares.", "zero_of_the_shifts": "The blank only adds HfO₂ to HfO₂, which should shift nothing, yet its vacuum step lies 0.26 ± 0.05 V from that of the stack with no layer, for an unknown cause. So the zero of these shifts is unsure by about that much, and those from the blank were mostly more negative than the measured ones.", "threshold_shift_of_all_cells_V": {"mean": -0.333, "standard_error": 0.068, "cells": 127, "mean_from_the_stack_with_no_layer": -0.069}, "r2SCAN": {"vacuum_step_hafnia_less_silica_eV": -1.938, "slab_gap_eV": 3.794, "highest_filled_state_shares": {"O": 0.81, "Si": 0.02, "Hf": 0.01, "Bi": 0.15, "Zr": 0.01}, "lowest_empty_state_shares": {"O": 0.44, "Si": 0.01, "Hf": 0.07, "Bi": 0.43, "Zr": 0.05}, "threshold_shift_V": 1.165, "largest_force_left_eV_per_angstrom": 0.097, "dopants": {"Bi": {"effective_coordination_number": 3.55, "oxygen_bond_angstrom": 2.201, "share_of_its_oxygens_on_Si": 0.38, "share_of_its_oxygens_on_Hf": 0.46}, "Zr": {"effective_coordination_number": 5.19, "oxygen_bond_angstrom": 2.074, "share_of_its_oxygens_on_Si": 0.25, "share_of_its_oxygens_on_Hf": 0.65}}, "Si_O_Si_bridges": 41, "oxygens_on_one_Si": 14, "O_O_bonds": 0}, "structure_from_the_learned_potentials": {"cell_angstrom": [10.5, 10.5, 30.0], "elements": "O O O O O O Si O O O O Si O Si O O O O O O Si Si O O O Si O O Si Si O O Si O O O Si Si O O O Si O Si O Si O O O O O Si Si Si O O Si Si O Si O Si O Si O O O Si O O O Si O O O Hf O O O Hf Hf Hf O O O Hf Hf O O O O O O O O O O O Hf O O Hf O Hf O Hf O O Hf Hf O O Hf O O Hf Hf Hf O O O O O Hf Hf Hf O O O O O O Hf O O O Hf Hf O O Hf Hf O O Bi O Zr Zr O O Bi O Zr O Bi O O Bi O O O O O O Zr O", "tags": "1000110101101101010001000110101111010011010010111001100011011011001000101211222212112122121222211111122121122121211221122221211112122112111222121111111111111111111111", "positions_angstrom": [[0.015, 8.177, 13.108], [0.661, 9.747, 8.417], [6.392, 0.08, 6.152], [7.056, 6.276, 8.042], [6.903, 0.551, 10.958], [8.683, 5.838, 9.984], [3.548, 4.322, 8.664], [1.879, 1.868, 18.741], [1.014, 5.761, 5.794], [3.922, 1.656, 13.796], [6.239, 8.952, 15.639], [2.032, 4.522, 6.093], [9.629, 6.969, 18.637], [7.162, 9.612, 10.103], [0.21, 8.219, 6.299], [8.512, 2.116, 9.643], [8.786, 9.761, 7.142], [3.983, 5.183, 9.992], [6.623, 9.384, 8.566], [3.448, 2.837, 9.311], [7.683, 5.137, 8.972], [7.737, 9.454, 15.922], [4.848, 4.446, 7.694], [6.923, 8.059, 6.216], [3.56, 4.6, 5.441], [10.282, 5.736, 9.725], [6.536, 4.373, 9.846], [0.083, 6.417, 8.205], [1.471, 10.486, 9.672], [8.781, 2.547, 8.166], [6.564, 8.356, 10.885], [4.977, 3.44, 11.813], [5.314, 7.833, 14.914], [1.754, 10.337, 14.239], [0.452, 0.403, 6.038], [1.286, 3.168, 12.166], [10.4, 6.648, 6.595], [6.131, 1.59, 6.719], [0.149, 4.123, 10.034], [1.384, 9.67, 11.024], [1.228, 3.154, 5.644], [4.541, 3.074, 13.338], [7.602, 1.926, 7.278], [0.953, 1.858, 6.605], [5.844, 5.968, 11.776], [5.069, 4.354, 6.088], [0.217, 6.731, 10.942], [5.712, 8.001, 13.326], [3.22, 2.993, 16.264], [2.431, 1.623, 7.214], [10.278, 2.245, 7.659], [0.366, 2.705, 10.945], [8.506, 0.988, 10.778], [3.51, 1.493, 8.407], [5.62, 2.829, 5.767], [5.017, 1.381, 7.873], [9.838, 6.9, 12.391], [6.627, 7.343, 12.151], [8.871, 6.285, 6.109], [5.324, 4.738, 10.873], [0.921, 1.526, 9.962], [7.275, 6.494, 6.45], [8.207, 7.128, 12.449], [9.808, 8.184, 17.512], [2.263, 4.556, 7.705], [8.531, 4.134, 8.034], [8.808, 9.954, 10.202], [10.399, 9.663, 6.971], [6.222, 5.468, 5.695], [3.064, 0.186, 9.216], [0.976, 1.292, 16.4], [7.186, 9.444, 7.031], [4.007, 1.44, 20.732], [4.09, 10.257, 24.547], [7.69, 6.761, 20.885], [9.335, 8.04, 20.499], [9.326, 2.61, 22.545], [7.586, 7.816, 24.501], [7.592, 10.259, 24.549], [5.837, 3.858, 24.129], [2.866, 0.983, 15.443], [7.589, 1.199, 23.024], [4.288, 3.973, 20.273], [9.544, 9.408, 18.607], [4.088, 2.564, 24.496], [5.816, 2.672, 20.454], [4.092, 6.444, 23.023], [9.339, 0.08, 22.735], [0.987, 5.399, 17.098], [4.087, 5.007, 24.555], [0.526, 9.291, 20.686], [2.332, 2.604, 22.544], [0.592, 5.004, 24.559], [9.334, 7.858, 22.544], [5.841, 0.081, 22.732], [3.738, 5.736, 17.072], [2.312, 6.941, 18.925], [3.925, 0.256, 16.918], [0.604, 5.481, 19.186], [0.73, 8.271, 16.827], [6.096, 3.898, 17.071], [5.842, 9.109, 24.121], [5.835, 2.607, 22.541], [5.937, 7.953, 20.374], [7.587, 5.008, 24.559], [7.588, 0.187, 19.125], [7.378, 3.888, 19.912], [0.582, 2.562, 24.5], [9.336, 3.858, 24.134], [3.938, 5.636, 19.133], [5.841, 5.328, 22.739], [9.637, 4.149, 18.699], [7.589, 6.447, 23.029], [4.048, 6.701, 20.883], [0.718, 3.469, 15.103], [2.343, 9.106, 24.122], [0.593, 6.441, 23.027], [0.602, 0.293, 19.241], [7.575, 1.505, 20.899], [2.348, 7.853, 22.537], [7.582, 2.565, 24.502], [4.096, 7.814, 24.495], [9.34, 5.331, 22.747], [2.353, 8.269, 20.464], [4.089, 1.195, 23.022], [9.317, 2.91, 20.35], [0.528, 6.72, 20.879], [0.62, 1.47, 20.906], [2.319, 9.736, 18.963], [0.598, 7.812, 24.494], [1.899, 6.299, 14.579], [2.341, 5.326, 22.737], [9.34, 9.11, 24.127], [7.697, 9.255, 20.551], [10.144, 5.478, 13.096], [0.59, 10.253, 24.552], [2.213, 6.975, 16.339], [2.321, 2.88, 20.424], [5.926, 1.453, 18.851], [2.337, 0.078, 22.733], [0.588, 1.194, 23.026], [2.338, 3.857, 24.129], [5.914, 9.351, 18.826], [5.842, 7.856, 22.537], [9.962, 1.372, 14.695], [9.577, 1.806, 11.739], [1.451, 3.304, 17.038], [4.736, 4.688, 15.651], [5.801, 6.433, 18.954], [3.558, 4.303, 13.863], [7.547, 5.165, 18.19], [9.323, 1.415, 19.012], [1.32, 4.586, 13.654], [3.779, 8.049, 15.387], [6.627, 1.971, 16.021], [8.565, 8.152, 16.495], [8.438, 10.25, 14.726], [1.979, 8.791, 12.84], [8.569, 2.553, 15.815], [7.638, 0.067, 17.116], [5.817, 3.346, 14.367], [4.176, 9.157, 20.556], [0.577, 3.999, 20.715], [2.288, 4.3, 18.903], [4.25, 0.041, 18.905], [5.77, 6.308, 15.275]]}, "structure_after_r2SCAN": {"cell_angstrom": [10.5, 10.5, 30.0], "elements": "O O O O O O Si O O O O Si O Si O O O O O O Si Si O O O Si O O Si Si O O Si O O O Si Si O O O Si O Si O Si O O O O O Si Si Si O O Si Si O Si O Si O Si O O O Si O O O Si O O O Hf O O O Hf Hf Hf O O O Hf Hf O O O O O O O O O O O Hf O O Hf O Hf O Hf O O Hf Hf O O Hf O O Hf Hf Hf O O O O O Hf Hf Hf O O O O O O Hf O O O Hf Hf O O Hf Hf O O Bi O Zr Zr O O Bi O Zr O Bi O O Bi O O O O O O Zr O", "tags": "1000110101101101010001000110101111010011010010111001100011011011001000101211222212112122121222211111122121122121211221122221211112122112111222121111111111111111111111", "positions_angstrom": [[0.2, 8.114, 13.081], [0.661, 9.747, 8.417], [6.392, 0.08, 6.152], [7.056, 6.276, 8.042], [6.992, 0.47, 10.992], [8.7, 5.807, 9.993], [3.548, 4.322, 8.664], [2.425, 1.813, 18.517], [1.014, 5.761, 5.794], [4.178, 1.538, 13.605], [6.739, 8.866, 15.462], [2.032, 4.522, 6.093], [10.121, 6.917, 18.386], [7.263, 9.573, 10.071], [0.21, 8.219, 6.299], [8.519, 2.124, 9.653], [8.786, 9.761, 7.142], [3.998, 5.196, 9.988], [6.623, 9.384, 8.566], [3.448, 2.837, 9.311], [7.683, 5.137, 8.972], [8.233, 9.41, 15.669], [4.848, 4.446, 7.694], [6.923, 8.059, 6.216], [3.56, 4.6, 5.441], [10.295, 5.707, 9.703], [6.542, 4.33, 9.769], [0.083, 6.417, 8.205], [1.479, 10.474, 9.657], [8.781, 2.547, 8.166], [6.8, 8.235, 10.799], [5.069, 3.352, 11.636], [5.737, 7.772, 14.816], [2.159, 10.115, 14.131], [0.452, 0.403, 6.038], [1.389, 3.117, 12.11], [10.4, 6.648, 6.595], [6.131, 1.59, 6.719], [0.176, 4.102, 10.018], [1.398, 9.681, 11.026], [1.228, 3.154, 5.644], [4.772, 2.964, 13.17], [7.602, 1.926, 7.278], [0.953, 1.858, 6.605], [5.959, 5.905, 11.729], [5.069, 4.354, 6.088], [0.293, 6.672, 10.915], [5.914, 7.983, 13.209], [3.693, 2.864, 16.072], [2.431, 1.623, 7.214], [10.278, 2.245, 7.659], [0.418, 2.69, 10.91], [8.569, 0.966, 10.752], [3.51, 1.493, 8.407], [5.62, 2.829, 5.767], [5.017, 1.381, 7.873], [9.999, 6.831, 12.402], [6.815, 7.249, 12.076], [8.871, 6.285, 6.109], [5.368, 4.717, 10.803], [0.931, 1.514, 9.919], [7.275, 6.494, 6.45], [8.366, 7.006, 12.478], [10.302, 8.144, 17.28], [2.263, 4.556, 7.705], [8.531, 4.134, 8.034], [8.895, 9.967, 10.109], [10.399, 9.663, 6.971], [6.222, 5.468, 5.695], [3.064, 0.186, 9.216], [1.438, 1.209, 16.226], [7.186, 9.444, 7.031], [4.55, 1.404, 20.501], [4.628, 10.233, 24.294], [8.224, 6.722, 20.639], [9.859, 8.007, 20.25], [9.865, 2.586, 22.292], [8.125, 7.793, 24.248], [8.131, 10.236, 24.296], [6.376, 3.834, 23.876], [3.272, 0.803, 15.282], [8.127, 1.176, 22.771], [4.84, 3.92, 19.997], [10.036, 9.362, 18.372], [4.626, 2.54, 24.243], [6.353, 2.621, 20.197], [4.631, 6.42, 22.77], [9.878, 0.056, 22.482], [1.485, 5.332, 16.891], [4.625, 4.984, 24.302], [1.045, 9.255, 20.431], [2.871, 2.58, 22.291], [1.131, 4.98, 24.306], [9.873, 7.834, 22.291], [6.38, 0.057, 22.479], [4.2, 5.614, 16.839], [2.841, 6.899, 18.663], [4.453, 0.167, 16.711], [1.113, 5.431, 18.957], [1.248, 8.259, 16.656], [6.59, 3.787, 16.783], [6.38, 9.085, 23.868], [6.374, 2.584, 22.288], [6.48, 7.892, 20.109], [8.126, 4.985, 24.306], [8.123, 0.135, 18.876], [7.898, 3.834, 19.607], [1.121, 2.538, 24.247], [9.875, 3.835, 23.881], [4.465, 5.579, 18.882], [6.379, 5.304, 22.486], [10.174, 4.076, 18.438], [8.128, 6.424, 22.776], [4.583, 6.653, 20.622], [1.119, 3.42, 14.98], [2.882, 9.082, 23.869], [1.132, 6.418, 22.774], [1.135, 0.243, 18.985], [8.116, 1.476, 20.648], [2.887, 7.829, 22.284], [8.12, 2.542, 24.249], [4.635, 7.791, 24.242], [9.879, 5.308, 22.494], [2.882, 8.225, 20.206], [4.628, 1.171, 22.769], [9.848, 2.854, 20.093], [1.067, 6.692, 20.63], [1.157, 1.429, 20.652], [2.86, 9.696, 18.748], [1.136, 7.788, 24.24], [2.291, 6.33, 14.371], [2.879, 5.302, 22.484], [9.879, 9.087, 23.874], [8.229, 9.224, 20.324], [10.384, 5.439, 13.125], [1.129, 10.229, 24.299], [2.672, 6.917, 16.167], [2.857, 2.834, 20.183], [6.457, 1.389, 18.603], [2.876, 0.054, 22.48], [1.127, 1.17, 22.773], [2.877, 3.834, 23.876], [6.472, 9.275, 18.574], [6.38, 7.833, 22.284], [10.414, 1.321, 14.443], [9.639, 1.782, 11.726], [1.955, 3.224, 16.853], [5.187, 4.589, 15.427], [6.348, 6.346, 18.676], [3.854, 4.216, 13.75], [8.057, 5.069, 17.851], [9.859, 1.362, 18.764], [1.62, 4.585, 13.543], [4.244, 8.003, 15.38], [7.067, 1.857, 15.696], [9.102, 8.128, 16.216], [8.829, 10.241, 14.437], [2.173, 8.629, 12.662], [8.975, 2.51, 15.454], [8.167, 0.028, 16.864], [6.132, 3.21, 14.089], [4.724, 9.103, 20.308], [1.094, 3.959, 20.484], [2.802, 4.264, 18.7], [4.801, -0.022, 18.674], [6.214, 6.236, 15.097]]}, "run_times": ["melt and quench of 2 cells with the learned potential PET-MAD, 64 runs (166 atoms): 2,964 to 5,564 s each on 4 vCPUs (AMD EPYC).", "r²SCAN relaxation, 128 runs (166 atoms): 110 to 725 s each on 16 vCPUs (AMD EPYC, Intel Xeon).", "HSE06 single point, 4 runs (166 atoms): 494 to 808 s each on 16 vCPUs (AMD EPYC, Intel Xeon)."]}